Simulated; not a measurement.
{"material": "amorphous SiO₂/largely crystalline HfO₂ with an oxide layer of 50% P and 50% Zr", "family": "dipole layers between amorphous silica and largely crystalline hafnia", "design": {"dopant": "Zr", "codopant": "P", "share": 50}, "added_cations_1e14_per_cm2": {"P": 3.63, "Zr": 3.63}, "method": "Learned potentials made this structure. NEP89 quenched the two films, and PET-MAD relaxed them, and then, with every mass set to 25 u, melted the middle of the stack at 5000 K, held it at 3200 K for 4.5 ps, cooled it to 1400 K in 9 ps and then to 100 K, and relaxed it. r²SCAN at 500 eV (PAW, Γ point, dipole correction) then relaxed it for up to 12 steps, towards 0.12 eV/Å. Atoms tagged 0 stayed where the potentials put them, and those tagged 2 moved as one body. The undoped stacks' and crystalline oxides' values were calculated beforehand in the DFT code, with the same PAW files. A threshold shift is the vacuum step of a blank, which is the same stack with a layer of HfO₂, less this stack's. In trials with P alone, no chain of bonds joined the silica to the hafnia in 3 of 16 cells. The shift of such a cell is that of two separate faces with the oxide between them, and not of a bonded gate stack.", "check_against_measurements": "This method missed its check: for six elements, differences between mean shifts were 0.32 V off, where 0.25 was allowed and predicting no change gives 0.44. That supports a large change's direction, and not its size. The other quantities are unchecked. No measured shift was compared for P. No measured shift was compared for Zr.", "limits": "There is no silicon channel, gate metal or fixed charge, and the layer was put at the interface by hand. The potentials have no explicit long-range electrostatics. PET-MAD's energies favour large dipoles more than r²SCAN's do, so it probably exaggerates differences between layers. The slab's free faces can set its gap. The melt's height is fixed by an assumed volume for each oxide, which the added thickness mostly repeats.", "note": "This is one small glass. Its step scatters from glass to glass by 0.6 to 1.2 V, depending on the layer, so only the mean of many is a prediction. A state's shares are as the DFT code divides it among the atoms, and another division would give other shares.", "zero_of_the_shifts": "The blank only adds HfO₂ to HfO₂, which should shift nothing, yet its vacuum step lies 0.26 ± 0.05 V from that of the stack with no layer, for an unknown cause. So the zero of these shifts is unsure by about that much, and those from the blank were mostly more negative than the measured ones.", "threshold_shift_of_all_cells_V": {"mean": -0.347, "standard_error": 0.082, "cells": 127, "mean_from_the_stack_with_no_layer": -0.082}, "r2SCAN": {"vacuum_step_hafnia_less_silica_eV": -2.202, "slab_gap_eV": 3.859, "highest_filled_state_shares": {"O": 0.94, "Si": 0.01, "Hf": 0.0, "P": 0.04, "Zr": 0.0}, "lowest_empty_state_shares": {"O": 0.39, "Si": 0.0, "Hf": 0.61, "P": 0.0, "Zr": 0.0}, "threshold_shift_V": 0.814, "largest_force_left_eV_per_angstrom": 0.072, "dopants": {"P": {"effective_coordination_number": 3.95, "oxygen_bond_angstrom": 1.534, "share_of_its_oxygens_on_Si": 0.25, "share_of_its_oxygens_on_Hf": 0.5}, "Zr": {"effective_coordination_number": 5.32, "oxygen_bond_angstrom": 2.087, "share_of_its_oxygens_on_Si": 0.17, "share_of_its_oxygens_on_Hf": 0.67}}, "Si_O_Si_bridges": 42, "oxygens_on_one_Si": 12, "O_O_bonds": 0}, "structure_from_the_learned_potentials": {"cell_angstrom": [10.5, 10.5, 30.0], "elements": "O O O Si O O Si Si O O O O O O Si O O Si Si O O O Si O O Si Si Si Si O O O Si Si O O O O O O O O O Si O Si O O O O O O Si Si Si O Si O Si O Si O O Si O Si Si O O O O O O O Hf O O O Hf O O O Hf O O O O Hf Hf Hf O Hf Hf Hf O Hf Hf O Hf O Hf Hf O O O Hf Hf O O O O O Hf O O O Hf O O O Hf Hf O Hf O Hf Hf O O O O O O O O O Hf O O O O O O O O P O P P O Zr O Zr O O O Zr O P O O Zr O O O O O O O O", "tags": "00101011101100111000011000001111010101111000110011001100011111110000110021212221121112122211212111211121221221111212221222212111111222112222121211111111111111111111111111", "positions_angstrom": [[1.993, 1.491, 8.98], [4.124, 2.274, 7.583], [8.764, 2.709, 12.158], [9.264, 4.665, 6.059], [3.572, 8.452, 10.141], [5.684, 2.677, 5.552], [4.593, 9.696, 9.697], [3.816, 4.052, 11.321], [8.28, 0.971, 10.402], [8.797, 4.752, 7.614], [7.552, 8.5, 12.438], [0.905, 5.74, 9.751], [2.145, 7.383, 8.044], [10.11, 0.345, 8.736], [6.435, 5.441, 10.6], [8.631, 8.93, 10.144], [3.627, 3.319, 9.888], [0.971, 0.713, 7.973], [4.201, 2.12, 5.978], [4.209, 0.537, 5.616], [8.827, 8.846, 6.069], [4.199, 3.357, 12.736], [8.7, 10.324, 9.323], [0.707, 1.694, 6.69], [6.186, 9.282, 6.048], [2.077, 8.446, 6.811], [9.853, 7.606, 6.379], [4.667, 9.713, 6.436], [3.709, 2.468, 13.979], [2.231, 9.546, 12.111], [7.616, 5.039, 11.651], [6.627, 4.692, 9.17], [0.854, 7.152, 9.008], [8.933, 4.148, 11.379], [7.365, 2.613, 7.683], [4.917, 5.227, 11.126], [4.688, 10.034, 8.025], [4.088, 0.346, 10.792], [10.052, 0.027, 13.615], [0.92, 8.386, 10.06], [3.147, 1.127, 13.291], [10.065, 7.369, 8.005], [2.804, 2.816, 5.405], [7.881, 3.848, 8.6], [6.088, 9.424, 10.246], [5.906, 3.338, 15.814], [1.689, 9.894, 7.416], [1.978, 3.761, 7.682], [1.864, 6.942, 11.884], [6.705, 7.006, 10.354], [3.549, 8.567, 6.135], [7.71, 10.076, 8.072], [3.596, 10.418, 12.308], [1.171, 5.547, 11.349], [2.926, 2.761, 8.55], [8.186, 3.61, 5.386], [1.425, 3.113, 6.296], [4.633, 9.518, 13.177], [3.052, 9.984, 17.376], [5.589, 3.383, 17.386], [7.234, 8.435, 10.848], [6.442, 2.532, 11.07], [4.979, 2.315, 14.97], [2.194, 8.333, 11.065], [9.304, 6.249, 5.642], [7.235, 2.443, 6.06], [7.643, 9.903, 6.461], [7.726, 0.898, 5.77], [8.949, 3.662, 9.824], [2.288, 4.469, 11.674], [0.268, 4.088, 5.726], [0.856, 7.983, 5.827], [8.272, 4.792, 24.561], [9.173, 8.297, 21.022], [1.728, 3.039, 24.185], [0.183, 6.902, 16.963], [8.27, 1.292, 24.557], [0.257, 10.04, 22.8], [9.643, 8.289, 23.087], [4.144, 1.27, 20.964], [2.98, 8.37, 17.671], [0.255, 3.041, 22.798], [8.227, 6.585, 20.482], [3.738, 10.286, 15.965], [1.522, 4.71, 20.415], [2.98, 10.047, 22.602], [6.948, 1.153, 20.505], [1.729, 10.04, 24.188], [1.729, 6.538, 24.181], [6.98, 6.539, 24.189], [8.944, 4.76, 20.987], [2.643, 3.059, 20.548], [4.395, 8.292, 23.084], [2.848, 9.995, 20.518], [3.023, 8.292, 24.554], [8.27, 10.08, 20.453], [2.504, 6.422, 20.571], [4.336, 8.483, 20.755], [6.976, 3.039, 24.186], [6.452, 3.469, 19.779], [9.135, 3.237, 16.555], [2.075, 7.144, 16.357], [0.58, 1.291, 24.614], [6.95, 8.904, 19.492], [3.023, 4.789, 24.552], [9.643, 1.29, 23.086], [8.252, 2.901, 20.454], [5.832, 8.294, 24.614], [5.505, 3.039, 22.796], [9.935, 1.348, 16.477], [9.504, 1.296, 20.907], [5.669, 8.783, 17.202], [5.469, 1.625, 19.159], [2.982, 6.541, 22.598], [6.363, 6.302, 19.741], [5.507, 6.542, 22.799], [4.39, 1.289, 23.086], [0.582, 4.793, 24.611], [9.088, 9.343, 15.68], [8.231, 10.04, 22.603], [6.978, 10.04, 24.186], [9.641, 4.79, 23.087], [8.273, 8.29, 24.559], [5.087, 4.735, 18.954], [0.582, 8.287, 24.612], [5.242, 7.89, 18.949], [8.198, 9.833, 13.741], [6.771, 10.044, 15.199], [5.462, 4.847, 15.191], [1.635, 1.25, 19.998], [3.89, 0.0, 18.71], [8.23, 6.54, 22.603], [0.257, 6.539, 22.792], [5.831, 4.79, 24.611], [3.72, 6.339, 19.008], [1.754, 8.325, 20.453], [4.394, 4.79, 23.082], [5.829, 1.289, 24.612], [2.976, 3.036, 22.599], [3.022, 1.292, 24.562], [4.099, 4.76, 20.974], [8.227, 3.044, 22.602], [5.544, 6.126, 17.301], [5.509, 10.041, 22.793], [9.243, 10.258, 18.658], [7.6, 1.776, 11.572], [4.025, 6.993, 15.464], [9.334, 6.537, 17.589], [1.602, 3.701, 16.051], [8.825, 5.206, 17.026], [7.554, 9.615, 17.207], [1.441, 2.931, 17.354], [0.144, 1.22, 18.495], [10.247, 4.965, 11.894], [3.861, 3.063, 19.023], [8.263, 7.596, 17.453], [0.309, 10.196, 15.373], [6.664, 0.8, 17.836], [5.4, 6.277, 15.773], [0.199, 3.876, 15.422], [9.242, 2.798, 18.608], [5.062, 9.061, 15.064], [7.337, 0.816, 12.734], [1.501, 8.552, 15.194], [6.347, 7.229, 15.081], [2.455, 2.958, 14.953], [2.262, 5.068, 16.261], [7.47, 3.064, 15.556], [1.51, 0.026, 17.373], [9.625, 6.355, 19.086]]}, "structure_after_r2SCAN": {"cell_angstrom": [10.5, 10.5, 30.0], "elements": "O O O Si O O Si Si O O O O O O Si O O Si Si O O O Si O O Si Si Si Si O O O Si Si O O O O O O O O O Si O Si O O O O O O Si Si Si O Si O Si O Si O O Si O Si Si O O O O O O O Hf O O O Hf O O O Hf O O O O Hf Hf Hf O Hf Hf Hf O Hf Hf O Hf O Hf Hf O O O Hf Hf O O O O O Hf O O O Hf O O O Hf Hf O Hf O Hf Hf O O O O O O O O O Hf O O O O O O O O P O P P O Zr O Zr O O O Zr O P O O Zr O O O O O O O O", "tags": "00101011101100111000011000001111010101111000110011001100011111110000110021212221121112122211212111211121221221111212221222212111111222112222121211111111111111111111111111", "positions_angstrom": [[1.993, 1.491, 8.98], [4.124, 2.274, 7.583], [8.777, 2.708, 12.149], [9.264, 4.665, 6.059], [3.58, 8.416, 10.112], [5.684, 2.677, 5.552], [4.594, 9.663, 9.652], [3.807, 4.048, 11.303], [8.274, 1.018, 10.343], [8.797, 4.752, 7.614], [7.532, 8.359, 12.355], [0.895, 5.732, 9.738], [2.145, 7.383, 8.044], [10.11, 0.345, 8.736], [6.419, 5.422, 10.579], [8.635, 8.948, 10.144], [3.644, 3.328, 9.872], [0.971, 0.713, 7.973], [4.201, 2.12, 5.978], [4.209, 0.537, 5.616], [8.827, 8.846, 6.069], [4.178, 3.329, 12.701], [8.7, 10.338, 9.31], [0.707, 1.694, 6.69], [6.186, 9.282, 6.048], [2.077, 8.446, 6.811], [9.853, 7.606, 6.379], [4.667, 9.713, 6.436], [3.85, 2.316, 13.886], [2.247, 9.502, 12.079], [7.598, 5.038, 11.641], [6.598, 4.632, 9.176], [0.854, 7.152, 9.008], [8.924, 4.154, 11.378], [7.365, 2.613, 7.683], [4.907, 5.234, 11.136], [4.688, 10.034, 8.025], [4.074, 0.331, 10.696], [10.213, -0.148, 13.354], [0.912, 8.375, 10.065], [3.213, 1.022, 13.205], [10.065, 7.369, 8.005], [2.804, 2.816, 5.405], [7.881, 3.848, 8.6], [6.083, 9.388, 10.21], [6.132, 3.135, 15.511], [1.689, 9.894, 7.416], [1.978, 3.761, 7.682], [1.874, 6.909, 11.862], [6.717, 6.964, 10.232], [3.549, 8.567, 6.135], [7.71, 10.076, 8.072], [3.634, 10.343, 12.195], [1.162, 5.526, 11.33], [2.926, 2.761, 8.55], [8.186, 3.61, 5.386], [1.425, 3.113, 6.296], [4.719, 9.397, 12.939], [3.214, 9.798, 17.06], [5.806, 3.184, 17.076], [7.225, 8.384, 10.763], [6.427, 2.5, 11.154], [5.218, 2.078, 14.707], [2.206, 8.294, 11.038], [9.304, 6.249, 5.642], [7.235, 2.443, 6.06], [7.643, 9.903, 6.461], [7.726, 0.898, 5.77], [8.944, 3.671, 9.826], [2.271, 4.441, 11.65], [0.268, 4.088, 5.726], [0.856, 7.983, 5.827], [8.365, 4.543, 24.198], [9.284, 8.055, 20.664], [1.821, 2.79, 23.822], [0.348, 6.748, 16.668], [8.363, 1.044, 24.194], [0.349, 9.792, 22.437], [9.736, 8.041, 22.723], [4.256, 1.042, 20.622], [3.152, 8.187, 17.406], [0.347, 2.793, 22.435], [8.359, 6.349, 20.107], [3.906, 10.065, 15.653], [1.635, 4.458, 20.069], [3.072, 9.798, 22.239], [7.068, 0.917, 20.208], [1.822, 9.791, 23.824], [1.822, 6.29, 23.818], [7.072, 6.291, 23.826], [9.046, 4.518, 20.635], [2.766, 2.814, 20.172], [4.488, 8.043, 22.721], [2.946, 9.734, 20.166], [3.116, 8.043, 24.19], [8.376, 9.839, 20.105], [2.612, 6.163, 20.207], [4.434, 8.232, 20.417], [7.068, 2.791, 23.823], [6.55, 3.23, 19.485], [9.347, 3.034, 16.248], [2.263, 6.949, 16.102], [0.673, 1.042, 24.25], [7.048, 8.672, 19.174], [3.116, 4.541, 24.189], [9.735, 1.041, 22.723], [8.351, 2.666, 20.107], [5.924, 8.045, 24.251], [5.598, 2.79, 22.433], [10.116, 1.14, 16.171], [9.626, 1.056, 20.54], [5.809, 8.542, 16.886], [5.595, 1.384, 18.86], [3.074, 6.293, 22.235], [6.485, 6.06, 19.408], [5.6, 6.293, 22.436], [4.483, 1.041, 22.723], [0.675, 4.544, 24.248], [9.264, 9.136, 15.417], [8.323, 9.792, 22.24], [7.071, 9.792, 23.823], [9.734, 4.542, 22.723], [8.366, 8.041, 24.196], [5.227, 4.5, 18.61], [0.675, 8.039, 24.249], [5.351, 7.646, 18.605], [8.354, 9.688, 13.538], [6.919, 9.852, 14.971], [5.657, 4.626, 14.876], [1.757, 0.998, 19.684], [4.044, -0.198, 18.393], [8.322, 6.292, 22.24], [0.35, 6.291, 22.429], [5.923, 4.541, 24.248], [3.822, 6.09, 18.644], [1.86, 8.074, 20.095], [4.487, 4.541, 22.719], [5.922, 1.041, 24.249], [3.069, 2.787, 22.236], [3.114, 1.043, 24.198], [4.199, 4.519, 20.614], [8.32, 2.795, 22.239], [5.688, 5.904, 16.985], [5.602, 9.792, 22.43], [9.367, 10.012, 18.324], [7.627, 1.761, 11.564], [4.173, 6.747, 15.149], [9.521, 6.321, 17.295], [1.758, 3.522, 15.935], [9.028, 5.008, 16.681], [7.701, 9.381, 16.921], [1.424, 2.811, 17.248], [0.245, 0.997, 18.211], [10.232, 4.978, 11.893], [3.994, 2.822, 18.652], [8.421, 7.362, 17.235], [0.498, 9.986, 15.081], [6.815, 0.556, 17.559], [5.559, 6.053, 15.457], [0.443, 3.682, 15.146], [9.32, 2.555, 18.273], [5.24, 8.84, 14.76], [7.452, 0.725, 12.676], [1.691, 8.34, 14.929], [6.509, 7.011, 14.786], [2.724, 2.696, 15.034], [2.428, 4.872, 16.161], [7.692, 2.873, 15.244], [1.677, -0.153, 17.073], [9.833, 6.075, 18.78]]}, "run_times": ["melt and quench of 2 cells with the learned potential PET-MAD, 64 runs (170 atoms): 2,089 to 5,265 s each on 4 vCPUs (AMD EPYC, Intel Xeon).", "r²SCAN relaxation, 128 runs (170 atoms): 126 to 1,198 s each on 16 vCPUs (AMD EPYC, Intel Xeon).", "HSE06 single point, 4 runs (170 atoms): 763 to 935 s each on 16 vCPUs (Intel Xeon)."]}